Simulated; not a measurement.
{"formula": "HfSe3", "space_group": "P2_1/m", "property": "Seebeck coefficient against doping and temperature", "of": {"carriers": "electrons"}, "method": {"name": "Boltzmann equation at a constant relaxation time, on r²SCAN's bands with spin–orbit coupling and without rVV10", "program": "The DFT code and BoltzTraP2 26.3.1", "known_error": "In our tests on 18 doped crystals with gaps under 1 eV in r²SCAN, it missed 76 measured coefficients by 24 μV/K in the median, and nine in ten by under 100. Our checks add no k-points between the lines that a note describes, so a value can occasionally be off by several times what they show, above all where many bands cross near an edge, as in a supercell."}, "notes": ["The undoped values hang on the gap, and the coefficient above all on the assumption that electrons and holes have the same relaxation time. At 300 K they hold only for a perfect crystal, since a real one's defects can outnumber so few carriers.", "Each mass is that of one parabolic band with as many electrons and the same conductivity or Seebeck coefficient. Those are of the electrons alone, and count the undoped crystal's own among them.", "While one sign of carrier conducts, the coefficient depends on how the relaxation time changes with energy, and not on its length. The second set of values has scattering in proportion to the density of states, which in doped crystals missed measurements by more, nearly always falling short, and sometimes had the wrong sign.", "Doping only moves the Fermi level in the static crystal's bands, which is crude at 10²¹ per cm³. Phonon drag and polarons are left out, and whether the crystal can be so doped or so heated isn't calculated.", "The remaining notes are on the crystal's structure and ground state.", "With spin–orbit coupling a gap in r²SCAN+rVV10 is usually too narrow, so it needn't be nearer the real one than the gap without."], "caution": "Some of these results are doubtful; see the notes after them.", "structure": {"cell": {"a": 5.404, "b": 3.726, "c": 9.463, "beta": 97.66}, "sites": [["Hf", "2e", 0.2139, 0.25, 0.3435], ["Se", "2e", 0.047, 0.25, 0.8259], ["Se", "2e", 0.6118, 0.25, 0.8307], ["Se", "2e", 0.7372, 0.25, 0.4469]], "relaxed_in": "r²SCAN+rVV10", "starting_structure": "a calculated one from the Materials Project"}, "values": {"net_doping_per_cm3": [1e+18, 1e+19, 1e+20, 1e+21], "seebeck_coefficient_microvolt_per_K": {"300 K": [-590, -392, -198, -48], "600 K": [-309, -432, -262, -96], "900 K": [-218, -278, -298, -130]}, "seebeck_coefficient_with_scattering_by_density_of_states_microvolt_per_K": {"300 K": [-568, -372, -192, -4], "600 K": [-186, -401, -246, -54], "900 K": [-151, -217, -268, -97]}, "seebeck_coefficient_by_axis_microvolt_per_K": {"best conducting": {"300 K": [-592, -394, -199, -48], "600 K": [-516, -453, -264, -97], "900 K": [-411, -408, -306, -130]}, "second": {"300 K": [-518, -321, -126, -18], "600 K": [479, 105, -241, -53], "900 K": [382, 376, -7, -117]}, "third": {"300 K": [-598, -407, -208, -40], "600 K": [-5, -321, -191, -62], "900 K": [101, 16, -206, -84]}}, "conductivity_over_relaxation_time_1e18_per_ohm_m_s": {"300 K": [0.072, 0.72, 7.2, 74], "600 K": [0.27, 0.78, 7.3, 74], "900 K": [1.7, 2.0, 7.6, 73]}, "conductivity_over_relaxation_time_by_axis_1e18_per_ohm_m_s": {"best conducting": {"300 K": [0.21, 2.1, 21, 220], "600 K": [0.62, 2.2, 21, 220], "900 K": [3.8, 4.9, 22, 220]}, "second": {"300 K": [0.0062, 0.06, 0.46, 3.4], "600 K": [0.16, 0.077, 0.38, 3.0], "900 K": [1.2, 0.92, 0.52, 2.8]}, "third": {"300 K": [0.0035, 0.035, 0.37, 1.5], "600 K": [0.018, 0.038, 0.3, 1.5], "900 K": [0.1, 0.1, 0.24, 1.4]}}, "undoped_seebeck_coefficient_microvolt_per_K": {"300 K": -278, "600 K": -230, "900 K": -209}, "undoped_seebeck_coefficient_with_scattering_by_density_of_states_microvolt_per_K": {"300 K": null, "600 K": null, "900 K": -143}, "undoped_seebeck_coefficient_by_axis_microvolt_per_K": {"best conducting": {"300 K": -775, "600 K": -506, "900 K": -410}, "second": {"300 K": 821, "600 K": 485, "900 K": 381}, "third": {"300 K": null, "600 K": 90, "900 K": 110}}, "undoped_conductivity_over_relaxation_time_1e18_per_ohm_m_s": {"300 K": 0.0014, "600 K": 0.24, "900 K": 1.7}, "undoped_conductivity_over_relaxation_time_by_axis_1e18_per_ohm_m_s": {"best conducting": {"300 K": 0.0028, "600 K": 0.51, "900 K": 3.7}, "second": {"300 K": 0.0012, "600 K": 0.19, "900 K": 1.2}, "third": {"300 K": 0.00015, "600 K": 0.019, "900 K": 0.11}}, "undoped_carriers_of_each_sign_per_cm3": {"300 K": 1.2e+16, "600 K": 2.2e+18, "900 K": 1.6e+19}, "fermi_level_above_the_conduction_band_bottom_eV": {"300 K": [-0.11, -0.05, 0.02, 0.21], "600 K": [-0.22, -0.15, -0.03, 0.19], "900 K": [-0.23, -0.21, -0.09, 0.17]}, "conductivity_mass_in_electron_masses": {"300 K": [0.39, 0.39, 0.39, 0.38], "600 K": [0.39, 0.39, 0.39, 0.38], "900 K": [0.38, 0.38, 0.38, 0.38]}, "seebeck_mass_in_electron_masses": {"300 K": [2.1, 2.1, 2.0, 1.6], "600 K": [1.8, 1.8, 1.7, 1.7], "900 K": [1.7, 1.7, 1.7, 1.7]}, "highest_power_factor_over_relaxation_time_1e10_W_per_m_K2_s": {"300 K": 29, "600 K": 69, "900 K": 120}, "doping_at_that_power_factor_per_cm3": {"300 K": 2e+20, "600 K": 1e+21, "900 K": 1e+21}, "seebeck_coefficient_at_that_power_factor_microvolt_per_K": {"300 K": -163, "600 K": -96, "900 K": -130}, "with_a_coefficient_of_at_least_100_microvolt_per_K": {"highest_power_factor_over_relaxation_time_1e10_W_per_m_K2_s": {"600 K": 67}, "doping_at_that_power_factor_per_cm3": {"600 K": 9e+20}, "seebeck_coefficient_at_that_power_factor_microvolt_per_K": {"600 K": -101}}, "gap_of_these_bands_eV": 0.42}, "ground_state": {"method": "r²SCAN+rVV10", "program": "dft", "energy_above_hull_meV_per_atom": 0, "magnetic_order": "none"}, "notes_on_the_results": {"notes": ["The undoped crystal's own electrons and holes change the coefficient by 10 μV/K or more up to 10¹⁹ per cm³ at 600 K and up to 10²⁰ at 900 K, and the second set's often at heavier doping and lower temperature too. Those values hang on the gap, and on giving electrons and holes the same relaxation time. r²SCAN usually makes a gap too narrow. HSE06 gives these bands a gap of 0.79 eV.", "The bands have a gap of 0.42 eV, against a gap of 0.53 eV without spin–orbit coupling.", "Within 0.3 eV of their bottom, the conduction bands have minima at the zone-boundary point k = (0.5, 0, 0) (one valley), at the zone-boundary point k = (0.5, 0, −0.5) (one valley, 0.24 eV higher) and at the zone-boundary point k = (0.5, 0.5, 0) (one valley, 0.27 eV higher). Here k is in the reciprocal axes of the conventional cell. Valleys with a barrier of under 15 meV between them count as one. Where two bands cross, the interpolation can make the crossing look like a valley.", "The sums count the calculated bands' states within 1.2 eV of the band edges, with BoltzTraP2's limit on the Fermi function's argument (fd._FD_XMAX) set to 60. For the second set, our script finds the mean squared velocity at each energy in bins of 0.005 meV, on up to eight randomly shifted k-meshes.", "BoltzTraP2 interpolated the bands from 1,246 k-points that symmetry leaves distinct, and misses further points near the edges by about 1 meV. The crystal's lattice planes lie up to 9.4 Å apart, so each k-point near a band edge was put on a line of 12 across the zone, at right angles to those planes. As a check, the sums were repeated with lines of half as many, and with a Fourier series that is smoother from one line to the next, each time with other random shifts. That changes the given tables of Seebeck coefficients and conductivities by 3% or less, with a coefficient's size taken as at least 86 μV/K and at most 500. Any that it changes by over 5%, or doesn't give, is null, as is an axis's coefficient wherever its conductivity is. So is any mass or power factor that rests on one, or itself changes by over 10%, or whose best doping isn't settled.", "The values without an axis are for grains of all orientations side by side. In so low a symmetry the axes are the conductivity's principal ones, which are found anew at each doping and temperature. It can conduct under 5% as well along the second and along the third as it does at best, so the coefficient there is of little use, and a few carriers of the other sign can set it.", "The highest power factor is sought among the dopings of 10¹⁷ to 10²¹ per cm³ that give the coefficient the carriers' own sign, and leave the Fermi level within 0.5 eV of the gap. At 600 and 900 K it is still rising at one of those limits. At 600 K its coefficient is under 100 μV/K in size, so the carriers' own conduction of heat would leave a poor thermoelectric.", "The remaining notes are on the crystal's structure and ground state.", "At its size, the gap in r²SCAN+rVV10 is typically 20 to 40% too narrow, by our tests, and can be under half the real one."]}, "run_times": {"this_property": ["r²SCAN single point, 2 runs (8 atoms): 6 s (48 k-points) and 12 s (210 k-points) on 4 vCPUs (AMD EPYC).", "r²SCAN single point with band energies (8 atoms, 126 k-points, bands at 191 k-points): 15 s on 16 vCPUs (Intel Xeon).", "r²SCAN single point with band energies, 2 runs (8 atoms, 126 k-points): 10 s (bands at 19 k-points) and 12 s (bands at 24 k-points) on 4 vCPUs (AMD EPYC).", "r²SCAN+SOC single point with band energies, 4 runs (8 atoms, 120 k-points): from 94 s (bands at 64 k-points) to 5.5 min (bands at 253 k-points) on 16 vCPUs, summing to 12 min.", "r²SCAN+SOC single point with band energies, 3 runs (8 atoms, 120 k-points): from 11 min to 21 min (both of those: bands at 207 k-points) on 4 vCPUs (Intel Xeon), summing to 53 min.", "BoltzTraP2, band interpolation and Boltzmann transport, 3 runs (8 atoms, 9 bands): from 71 s to 2.1 min (both of those: 1,246 irreducible k-points) on 4 vCPUs (AMD EPYC), summing to 5.0 min.", "BoltzTraP2, band interpolation and search for valleys (8 atoms, 9 bands, 632 irreducible k-points): 26 s on 4 vCPUs (Intel Xeon).", "Together these used 7.3 vCPU-hours."]}}